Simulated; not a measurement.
{"formula": "Na2BaTi2Si4O14", "space_group": "Ima2", "property": "orbital make-up of the electronic states", "method": {"name": "r²SCAN, with Löwdin's projections of the states", "program": "our DFT code", "known_error": "In our tests on 61 crystals, our DFT code and VASP agreed within 0.05 eV on a centre and 1 point on a share nine times in ten, but another choice of orbitals often changes a share by 10 to 60% of itself, and typically moves a centre by 0.1 eV, or by 0.3 for an early metal's d and 0.7 for a metal's p."}, "notes": ["Our DFT code projects the states on free atoms' orbitals, made orthogonal by Löwdin's method, and our own script averages over energy, so counts and shares are approximate.", "A shell's centre is the mean energy of the middle 80% of its filled states, over all its element's atoms, and its marks are the means around their 10% and 90% points. Its count includes its share of the bonds, so a formally empty shell has one too.", "What a shell has below the lowest energy that is counted, as in the 2s bands of N, O and F, is left out, so its count can be short.", "Energies are from the valence-band top, and states are counted down to −12 eV, or −17 for Ba 5p. A shell may have gaps between its marks, so its centre is a mean and needn't be a level. Weight in a distant band can pull a mark far out, and the centre too.", "The shares of the highest filled and the lowest empty state are means over any states that are degenerate with them. Those within 0.3 eV can differ, since a flatter band nearby can outweigh that state.", "The rest of the states lies in shells that aren't named, such as most elements' outer s, or in no orbital, as between the atoms. Most metals' empty p shells aren't projected on, so their neighbours' counts and shares take in part of that weight.", "The empty d shell of Ba is projected on for the shares, and not for the counts.", "The d shell of Ba is wide enough to take in part of the neighbours' states, so its weight in the filled states can be too high.", "These states are calculated without spin–orbit coupling, which would split Ba 5p.", "The remaining notes are on the crystal's structure and ground state.", "In a wide-gap oxide of Ti, V, Nb, Ta, Mo or W, the gap in r²SCAN is typically 0 to 15% below the measured edge of absorption, by our tests."], "values": {"filled_shells": {"Ba 5p": {"electrons_per_atom": 5.9, "centre_eV": -10.36, "lower_mark_eV": -10.5, "upper_mark_eV": -9.3}, "Ti 3d": {"electrons_per_atom": 2.0, "centre_eV": -2.68, "lower_mark_eV": -4.9, "upper_mark_eV": -0.8}, "Si 3p": {"electrons_per_atom": 0.9, "centre_eV": -4.55, "lower_mark_eV": -7.2, "upper_mark_eV": -2.1}, "O 2p": {"electrons_per_atom": 5.1, "centre_eV": -2.52, "lower_mark_eV": -5.8, "upper_mark_eV": -0.6}}, "shares_within_0.3_eV_of_the_valence_band_top_percent": {"O 2p": 95, "Ti 3d": 3, "Ba 5d": 1, "the rest": 2}, "shares_within_0.3_eV_of_the_conduction_band_bottom_percent": {"Ti 3d": 85, "O 2p": 10, "Si 3p": 1, "Ba 5d": 1, "the rest": 3}, "shares_of_the_highest_filled_state_percent": {"O 2p": 96, "Ti 3d": 2, "the rest": 1}, "shares_of_the_lowest_empty_state_percent": {"Ti 3d": 86, "O 2p": 8, "Si 3p": 2, "Ba 5d": 1, "the rest": 3}}, "structure": {"cell": {"a": 10.413, "b": 13.918, "c": 8.1}, "sites": [["Na", "4a", 0, 0, 0], ["Na", "4b", 0.25, 0.1509, 0.0064], ["Ba", "4b", 0.25, 0.7489, 0.5015], ["Ti", "4b", 0.25, 0.5316, 0.7725], ["Ti", "4b", 0.25, 0.5333, 0.2747], ["Si", "8c", 0.0297, 0.1445, 0.2962], ["Si", "8c", 0.0298, 0.1452, 0.6925], ["O", "4b", 0.25, 0.5343, 0.9838], ["O", "4b", 0.25, 0.5474, 0.4856], ["O", "8c", 0.0367, 0.1409, 0.4943], ["O", "8c", 0.0892, 0.2492, 0.2422], ["O", "8c", 0.1173, 0.0659, 0.7809], ["O", "8c", 0.1192, 0.0647, 0.2121], ["O", "8c", 0.1188, 0.6387, 0.7383], ["O", "8c", 0.1191, 0.6405, 0.2478]], "relaxed_in": "r²SCAN", "starting_structure": "a calculated one from the Materials Project"}, "ground_state": {"method": "r²SCAN", "program": "our DFT code", "energy_above_hull_meV_per_atom": 15, "magnetic_order": "none"}, "notes_on_the_results": {"notes": ["The highest energy at which Ba 5p holds most of the states is −10.11 eV, and the next band begins 1.25 eV above that."]}, "run_times": {"this_property": ["Our DFT code, r²SCAN single point with density of states, 2 runs (46 atoms, 4×4×4 k-mesh, 9×9×9 k-mesh for the density of states): 4.0 to 4.2 min each on 16 vCPUs (AMD EPYC).", "Of these, the runs added for the analysis of the shells (methods run: r²SCAN) used 65 vCPU-minutes.", "Of these, the runs added for the analysis of the band edges (methods run: r²SCAN) used 67 vCPU-minutes.", "A calculation may also rest on runs that weren't added for it."]}}